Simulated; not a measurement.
{"formula": "GeO2", "space_group": "Ama2", "property": "elastic stiffness", "method": {"name": "r²SCAN, from the stresses under strains of about 1% with the atoms relaxed, at 0 K", "program": "dft", "known_error": "In our tests of r²SCAN on semiconductors and insulators without moments, the bulk modulus was typically 6% from the measured one (167 crystals), and the shear modulus 4%, mostly too high (57)."}, "notes": ["The constants are the independent ones, in Voigt's notation, with x along a and y in the plane of a and b.", "The first three moduli are a polycrystal's, as Hill's means of Reuss's and Voigt's bounds, and they give the sound speeds and the Debye temperature. The hydrostatic bulk modulus is a single crystal's, in the limit of zero pressure. The minimum conductivity is Cahill's estimate of what vibrations alone would carry in the same solid fully disordered, at high temperature, and isn't the crystal's.", "An elastically stable crystal can still have unstable vibrations.", "The remaining notes are on the crystal's structure and ground state.", "The gap in r²SCAN is typically 20 to 30% too narrow, by our tests."], "values": {"bulk_modulus_GPa": 30.7, "shear_modulus_GPa": 20.7, "young_modulus_GPa": 50.8, "poisson_ratio": 0.22, "elastically_stable": true, "elastic_constants_GPa": {"C11": 87.1, "C12": 21.9, "C13": 8.1, "C22": 55.6, "C23": 14.3, "C33": 52.3, "C44": 19.7, "C55": 17.5, "C66": 19.0}, "density_g_per_cm3": 3.56, "hydrostatic_bulk_modulus_GPa": 29.9, "bulk_modulus_bounds_GPa": [29.9, 31.5], "shear_modulus_bounds_GPa": [20.2, 21.3], "universal_anisotropy_index": 0.33, "bulk_over_shear_modulus": 1.48, "young_moduli_along_x_y_z_GPa": [78.3, 47.2, 48.5], "linear_compressibilities_along_x_y_z_per_TPa": [7.25, 11.3, 14.9], "longitudinal_sound_speed_km_per_s": 4.05, "transverse_sound_speed_km_per_s": 2.42, "mean_sound_speed_km_per_s": 2.67, "debye_temperature_K": 314, "minimum_lattice_thermal_conductivity_W_per_m_K": 0.77}, "measured": ["Measured on GeO2 (amorphous): Debye temperature 307 K (from elastic constants, sound velocities).", "Measured on GeO2 (amorphous): Debye temperature 309 K (low-temperature limit).", "Measured on GeO2 (amorphous): Poisson's ratio 0.214 (glass).", "Measured on GeO2 (amorphous): Poisson's ratio 0.192.", "Measured on GeO2 (amorphous, glass): Young's modulus 43.3 GPa.", "Measured on GeO2 (amorphous): Young's modulus 43 GPa.", "Measured on GeO2 (amorphous, vitreous): Young's modulus 43.3 GPa (298 K).", "Measured on GeO2 (rutile type, P42/mnm): bulk modulus 250 GPa.", "Measured on GeO2 (rutile, P42/mnm): bulk modulus 258.85 GPa (293 K, adiabatic, Hill average of single-crystal constants, ultrasonic pulse).", "Measured on GeO2 (argutite, P42/mnm): density 6.28 g/cm³ (from X-ray cell).", "Measured on GeO2 (amorphous, glass): density 3.65 g/cm³.", "Measured on GeO2 (phase not stated): density 4.228 g/cm³ (given as specific gravity).", "Measured on GeO2 (rutile, P42/mnm): longitudinal speed of sound 8.56 km/s (293 K, Hill average of single-crystal elastic constants, ultrasonic pulse).", "Measured on GeO2 (rutile, P42/mnm): longitudinal speed of sound 8.56 km/s (298 K).", "Measured on GeO2 (amorphous): longitudinal speed of sound 3.61 km/s (290 K).", "Measured on GeO2 (amorphous, vitreous): shear modulus 18.1 GPa (298 K).", "Measured on GeO2 (tetragonal, P42/mnm): shear modulus 150 GPa.", "Measured on GeO2 (amorphous): transverse speed of sound 2.21 km/s (290 K).", "Measured on GeO2 (rutile, P42/mnm): transverse speed of sound 4.9 km/s (298 K)."], "structure": {"cell": {"a": 8.597, "b": 8.957, "c": 5.077}, "sites": [["Ge", "8c", 0.0637, 0.1642, 0], ["O", "4a", 0, 0, 0.1516], ["O", "4b", 0.25, 0.1524, 0.8664], ["O", "8c", 0.0639, 0.3032, 0.2396]], "relaxed_in": "r²SCAN", "starting_structure": "a calculated one from the Alexandria database"}, "ground_state": {"method": "r²SCAN", "program": "dft", "energy_above_hull_meV_per_atom": 80, "magnetic_order": "none"}, "notes_on_the_results": {"notes": ["The remaining notes are on the crystal's structure and ground state.", "The crystal lies 80 meV per atom above another structure of this formula, one from the Materials Project in space group P4_2/mnm."]}, "run_times": {"this_property": ["r²SCAN relaxation in a fixed cell for the elastic constants, 7 runs (12 atoms, 108 k-points): from 4 s (2 steps) to 17 s (4 steps) on 16 vCPUs, summing to 69 s."]}}